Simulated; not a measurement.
{"formula": "LaAuZn2In", "space_group": "I-4m2", "property": "plasma frequency and Fermi velocity", "method": {"name": "r²SCAN", "program": "The DFT code and BoltzTraP2 26.3.1", "known_error": "In our tests on 28 metals, its plasma frequencies missed the measured ones by 13% in the median and were mostly too high, most of all in the magnets Fe and FeSn, at 1.7 and 2.6 times the measured."}, "notes": ["BoltzTraP2 interpolated the bands from 180 irreducible k-points. The sums over the Fermi surface are at 300 K, without spin–orbit coupling. The plasma frequency is Drude's, unscreened. All electrons are taken to have one mean free path λ, which isn't calculated. Correlations that make electrons heavier are left out."], "values": {"plasma_frequency_eV": 5.07, "rms_fermi_velocity_1e5_m_per_s": 5.49, "resistivity_times_mean_free_path_1e-16_ohm_m2": 11.8, "lowest_plasma_frequency_eV": 4.68, "highest_plasma_frequency_eV": 5.25, "resistivity_times_mean_free_path_along_best_axis_1e-16_ohm_m2": 11.0, "resistivity_times_mean_free_path_along_worst_axis_1e-16_ohm_m2": 13.8}, "structure": {"cell": {"a": 4.401, "c": 11.053}, "sites": [["La", "2a", 0, 0, 0], ["Au", "2c", 0, 0.5, 0.25], ["Zn", "4e", 0, 0, 0.3896], ["In", "2d", 0, 0.5, 0.75]], "relaxed_in": "r²SCAN", "starting_structure": "a calculated one from the Open Quantum Materials Database"}, "ground_state": {"method": "r²SCAN", "program": "dft", "energy_above_hull_meV_per_atom": 50, "magnetic_order": "none"}, "notes_on_the_results": {"notes": ["The plasma frequency is 5.25 eV in the ab plane and 4.68 along c, with a root mean square of 5.07. On their own k-mesh, these sums have 0.70 states per eV and atom at the Fermi level.", "The resistivity times λ is 11.0 × 10⁻¹⁶ Ω m² in the ab plane and 13.8 along c, with a harmonic mean of 11.8."]}, "run_times": {"this_property": ["r²SCAN single point with band energies, 3 runs (5 atoms, 400 k-points): from 16 s (bands at 89 k-points) to 32 s (bands at 320 k-points) on 4 vCPUs (AMD EPYC), summing to 69 s.", "BoltzTraP2, band interpolation and Boltzmann transport, 2 runs (5 atoms, 4 bands): 9 s (180 irreducible k-points) and 11 s (89 irreducible k-points) on 4 vCPUs (Intel Xeon).", "Together these used 5.9 vCPU-minutes."]}}